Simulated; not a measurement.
{"material": "NbB₂ on AlAs(001)", "family": "semiconductors under one contact", "design": {"semiconductor": "AlAs", "face": "(001)", "contact": "NbB2"}, "name": "NbB₂ on AlAs(001)", "semiconductor": "AlAs", "semiconductor_face": "(001)", "contact": "NbB2", "contact_structure": "AlB₂ type", "contact_space_group": "P6/mmm", "spin": "none, so any magnetic order is left out", "terminating_element": null, "segregated_element": null, "method": "Periodic cells of alternating semiconductor and contact, each with two interfaces and its own orientation of the contact, which takes the strain. The learned potential PET-MAD chose each cell's endings and arrangement. Our DFT code then relaxed all but the semiconductor's middle in r²SCAN (PAW, 480 eV). A barrier joins r²SCAN's Fermi level to the bulk's HSE06 band edges through the electrostatic potential in that middle, with spin–orbit coupling in the valence edge. It and the interface energy are means of the cell's two interfaces. The interface energy is against the bulk semiconductor and the strained contact, whose strain energy is the learned potential's, at the chemical potentials given, which are in the middle of any range that is left free, and against the pure element for any added atoms. That with no reservoir has each cell at the potentials that favour it least, of those that the two crystals allow. A relaxation has settled once its forces are under 0.12 eV/Å and the next step promises under 0.03 eV, or once they are under 0.35 eV/Å and two steps have gained under 0.03 eV.", "check_against_measurements": {"summary": "The calculated electron barriers were compared with 84 published values, for cleanly laid metals and a few silicides on 16 semiconductors, and their difference between two semiconductors under one contact was 0.42 eV off (root mean square), or 0.38 eV without two partly finished cases. Diamond, SiC, GaN and ZnO were then set aside, as their barriers had been 0.6 to 1.2 eV off in separate checks of changing the contact, and on the other eleven it was 0.30 eV off, against 0.58 eV for predicting none, with barriers that were 0.16 eV too low on average, and nearly 0.4 eV on ZnS, ZnTe and CdTe. The difference between two contacts on one III–V crystal was worse than predicting none, and so was that between two nitrides or other such compounds on Si or Ge. On Ge, counting a later comparison, six of the seven contacts that were calculated under 0.35 eV measure 0.49 to 0.60. The ordered alloys, InAs, GaSb, AlSb, AlP, BP, BAs, BeTe, CdSe, the polar faces of CdS, compound contacts on any of these but Si and Ge, hole barriers, interface energies and the effect of changing the face are unchecked.", "properties": {"electron barrier": {"bar": "missed, with an error in a change of 0.42 eV, against a bar of 0.40 and 1.50 for predicting no change, once two partly finished cases are counted", "least_change_taken_as_resolved": "0.45 eV"}}, "failed": {"a barrier's change between two contacts on one III–V crystal": "an error in a change of 0.22 eV, against a bar of 0.40 and 0.17 for predicting no change", "a barrier's change between two nitrides or other such compounds on Si or Ge": "an error in a change of 0.36 eV, against a bar of 0.40 and 0.26 for predicting no change"}}, "notes": ["arsenic's chemical potential is against its layers as r²SCAN relaxed them, which lie much further apart than in grey arsenic", "every interface is clean and at 0 K; the search lets the outer 3 to 4 Å of each crystal mix, which for a reactive metal can take up most or all of the contact, as that may be only 11 Å thick", "the search is short and can miss the lowest arrangement, and the barriers have no image lowering or band bending", "the k-mesh is shifted to leave out the zone's centre, so states at a band's very edge aren't sampled; a negative barrier means that the Fermi level lies in the band, and its size is rough", "VASP supplied the band edges' small steps from the k-mesh to the true extrema, and the spin–orbit shift"], "caution": "Some of these results are doubtful; see the notes after them.", "electron_barrier_eV": 0.84, "hole_barrier_eV": 1.15, "hse06_band_gap_eV": 1.99, "interface_energy_J_per_m2": 1.48, "interface_energy_with_no_reservoir_J_per_m2": 2.85, "values_are": "means over the cells", "cells_without_a_result": 0, "barrier_standard_error_eV": 0.1, "barrier_standard_error_is": "from these cells' scatter", "chemical_potentials_against_the_elements_eV": {"Al": -0.63, "As": -0.63, "Nb": -1.13, "B": -0.57}, "cells": [{"contact_face": "(0001)", "contact_strains_percent": [5.7, 1.7], "area_angstrom2": 80.6, "formula": "Al40As45B72Nb45", "electron_barrier_eV": 0.65, "hole_barrier_eV": 1.34, "interface_energy_J_per_m2": 1.18, "k_mesh": [6, 2, 1], "largest_force_eV_per_angstrom": 0.062, "relaxation_settled": true, "thickest_mixed_layer_angstrom": 0.0, "contact_atoms": 117, "contact_atoms_over_3.6_angstrom_from_the_semiconductors": 91, "structure_from_the_learned_potential": {"lattice_angstrom": [[4.014, 4.014, 0.0], [-12.041, 8.028, 0.0], [1.566, -1.562, 39.52]], "species": ["Nb", "Nb", "Nb", "Nb", "Nb", "Nb", "Nb", "Nb", "Nb", "B", "B", "B", "B", "B", "B", "B", "B", "B", "B", "B", "B", "B", "B", "B", "B", "B", "B", "Nb", "Nb", "Nb", "Nb", "Nb", "Nb", "Nb", "Nb", "Nb", "As", "As", "As", "As", "As", "Al", "Al", "Al", "Al", "Al", "As", "As", "As", "As", "As", "Al", "Al", "Al", "Al", "Al", "As", "As", "As", "As", "As", "Al", "Al", "Al", "Al", "Al", "As", "As", "As", "As", "As", "Al", "Al", "Al", "Al", "Al", "As", "As", "As", "As", "As", "Al", "Al", "Al", "Al", "Al", "As", "As", "As", "As", "As", "Al", "Al", "Al", "Al", "Al", "As", "As", "As", "As", "As", "Al", "Al", "Al", "Al", "Al", "As", "As", "As", "As", "As", "Al", "Al", "Al", "Al", "Al", "As", "As", "As", "As", "As", "Nb", "Nb", "Nb", "Nb", "Nb", "Nb", "Nb", "Nb", "Nb", "B", "B", "B", "B", "B", "B", "B", "B", "B", "B", "B", "B", "B", "B", "B", "B", "B", "B", "Nb", "Nb", "Nb", "Nb", "Nb", "Nb", "Nb", "Nb", "Nb", "B", "B", "B", "B", "B", "B", "B", "B", "B", "B", "B", "B", "B", "B", "B", "B", "B", "B", "Nb", "Nb", "Nb", "Nb", "Nb", "Nb", "Nb", "Nb", "Nb", "B", "B", "B", "B", "B", "B", "B", "B", "B", "B", "B", "B", "B", "B", "B", "B", "B", "B"], "cartesian_positions_angstrom": [[0.89, 3.124, -16.474], [-8.916, 8.918, -16.474], [-8.027, 12.041, -16.468], [-2.227, 2.226, -16.464], [-5.8, 9.814, -16.464], [-1.341, 5.354, -16.462], [-6.685, 6.687, -16.461], [-4.455, 4.452, -16.45], [-3.571, 7.588, -16.449], [-0.439, 1.792, -14.85], [-7.589, 10.246, -14.851], [-9.354, 10.709, -14.832], [-10.715, 9.358, -14.833], [0.002, 6.666, -14.83], [-8.03, 5.373, -14.832], [2.237, 4.463, -14.825], [-10.266, 7.575, -14.827], [-0.903, 3.558, -14.816], [-7.125, 8.48, -14.816], [-2.672, 3.998, -14.812], [-5.356, 8.039, -14.811], [-4.892, 6.248, -14.808], [0.46, 4.916, -14.812], [-8.487, 7.123, -14.811], [-3.136, 5.79, -14.808], [-1.796, 7.134, -14.796], [-6.232, 4.903, -14.796], [0.877, 3.107, -13.372], [-8.904, 8.931, -13.374], [-1.334, 5.364, -13.348], [-6.691, 6.671, -13.346], [-8.025, 12.04, -13.314], [-4.406, 4.397, -13.293], [-3.62, 7.642, -13.293], [-2.191, 2.207, -13.289], [-5.831, 9.83, -13.29], [-0.128, 1.819, -11.354], [-7.902, 10.215, -11.355], [-0.041, 6.421, -11.338], [-7.985, 5.612, -11.337], [-4.012, 6.019, -11.301], [-10.036, 10.035, -10.062], [-2.07, 2.046, -9.901], [-5.957, 9.989, -9.903], [-2.017, 6.038, -9.887], [-6.01, 6.002, -9.888], [-9.996, 8.047, -8.597], [1.967, 3.992, -8.593], [-1.978, 4.03, -8.499], [-6.051, 8.008, -8.499], [-2.007, 8.027, -8.472], [4.014, 4.013, -7.173], [0.021, 3.993, -7.077], [-8.05, 8.048, -7.079], [-3.999, 4.014, -7.076], [-4.029, 8.027, -7.076], [0.001, 1.976, -5.7], [-8.037, 6.029, -5.684], [-8.028, 10.063, -5.7], [0.009, 6.011, -5.684], [-4.014, 6.02, -5.675], [-6.021, 10.034, -4.257], [-2.007, 6.021, -4.257], [-6.021, 6.021, -4.257], [-10.034, 10.034, -4.257], [-2.007, 2.007, -4.257], [-10.034, 8.028, -2.838], [-2.007, 8.028, -2.838], [-6.021, 8.028, -2.838], [2.007, 4.014, -2.838], [-2.007, 4.014, -2.838], [-4.014, 8.028, -1.419], [0.0, 4.014, -1.419], [-4.014, 4.014, -1.419], [-8.028, 8.028, -1.419], [4.014, 4.014, -1.419], [-8.028, 6.021, 0.0], [0.0, 6.021, 0.0], [-4.014, 6.021, 0.0], [-8.028, 10.034, 0.0], [0.0, 2.007, 0.0], [-2.007, 6.021, 1.419], [2.007, 2.007, 1.419], [-2.007, 2.007, 1.419], [-6.021, 6.021, 1.419], [-6.021, 10.034, 1.419], [-2.007, 8.028, 2.838], [2.007, 4.014, 2.838], [-2.007, 4.014, 2.838], [-6.021, 8.028, 2.838], [-10.034, 8.028, 2.838], [0.0, 4.014, 4.257], [-8.028, 8.028, 4.257], [4.014, 4.014, 4.257], [-4.014, 4.014, 4.257], [-4.014, 8.028, 4.257], [-0.03, 6.022, 5.701], [-8.027, 10.034, 5.675], [-0.008, 2.016, 5.685], [-3.984, 6.019, 5.702], [-8.019, 6.01, 5.684], [-6.02, 10.019, 7.076], [-6.001, 5.999, 7.078], [2.008, 2.022, 7.076], [-2.027, 2.03, 7.077], [-2.007, 6.02, 7.174], [-10.031, 8.027, 8.471], [-6.041, 7.997, 8.5], [2.025, 4.045, 8.497], [-2.023, 3.973, 8.596], [-6.0, 4.052, 8.595], [-12.022, 8.024, 9.884], [-4.058, 8.092, 9.9], [-8.046, 8.043, 9.893], [0.047, 3.95, 9.905], [-4.012, 4.015, 10.06], [-8.025, 10.045, 11.298], [0.435, 1.964, 11.338], [-8.438, 6.062, 11.34], [-3.822, 6.147, 11.355], [-0.177, 5.895, 11.356], [0.197, 3.824, 13.284], [-4.213, 8.208, 13.287], [-9.645, 9.632, 13.286], [-6.399, 10.423, 13.288], [-2.002, 6.014, 13.312], [-0.65, 0.667, 13.337], [-7.372, 7.348, 13.345], [-5.108, 5.136, 13.373], [-2.913, 2.883, 13.376], [-10.923, 8.232, 14.794], [-9.142, 7.811, 14.796], [-8.256, 10.907, 14.804], [-7.795, 9.151, 14.806], [1.995, 3.342, 14.807], [-6.922, 5.555, 14.811], [-1.101, 2.459, 14.811], [-6.006, 8.687, 14.81], [1.554, 5.112, 14.814], [-5.563, 6.917, 14.818], [-2.454, 7.791, 14.826], [-1.556, 4.239, 14.827], [0.648, 2.004, 14.826], [-4.689, 3.328, 14.836], [-8.671, 6.011, 14.83], [-3.334, 4.69, 14.838], [-3.798, 6.455, 14.851], [-0.211, 5.576, 14.852], [-9.592, 9.588, 16.447], [-6.455, 10.473, 16.447], [-0.662, 0.66, 16.457], [-7.357, 7.358, 16.459], [0.225, 3.788, 16.461], [-4.229, 8.244, 16.461], [-2.002, 6.017, 16.468], [-2.892, 2.891, 16.474], [-5.126, 5.127, 16.474], [-1.105, 2.452, 18.114], [2.015, 3.344, 18.11], [-3.336, 4.682, 18.12], [-0.213, 5.574, 18.12], [-5.567, 6.915, 18.114], [-2.444, 7.806, 18.119], [-7.797, 9.144, 18.104], [-8.687, 6.023, 18.11], [-10.917, 8.25, 18.106], [1.56, 5.117, 18.114], [0.667, 1.997, 18.109], [-4.683, 3.336, 18.121], [-1.562, 4.227, 18.12], [-6.915, 5.568, 18.114], [-3.793, 6.458, 18.119], [-9.144, 7.798, 18.106], [-6.023, 8.688, 18.11], [-8.252, 10.916, 18.105], [-2.892, 2.895, 19.767], [0.227, 3.788, 19.76], [-5.123, 5.126, 19.764], [-2.002, 6.019, 19.765], [-7.354, 7.358, 19.756], [-4.232, 8.249, 19.76], [-9.585, 9.587, 19.752], [-6.461, 10.478, 19.755], [-0.663, 0.666, 19.76], [-1.106, 2.453, 21.41], [2.015, 3.348, 21.406], [-3.334, 4.683, 21.415], [-0.215, 5.577, 21.414], [-5.564, 6.913, 21.407], [-2.442, 7.807, 21.41], [-7.796, 9.144, 21.401], [-8.687, 6.022, 21.402], [-10.917, 8.253, 21.401], [1.559, 5.121, 21.41], [0.666, 2.0, 21.406], [-4.682, 3.337, 21.414], [-1.563, 4.229, 21.415], [-6.912, 5.566, 21.407], [-3.791, 6.459, 21.41], [-9.143, 7.798, 21.401], [-6.022, 8.689, 21.401], [-8.252, 10.919, 21.401]]}, "structure_relaxed_in_r2scan": {"lattice_angstrom": [[4.014, 4.014, 0.0], [-12.041, 8.028, 0.0], [1.573, -1.572, 39.346]], "species": ["Nb", "Nb", "Nb", "Nb", "Nb", "Nb", "Nb", "Nb", "Nb", "B", "B", "B", "B", "B", "B", "B", "B", "B", "B", "B", "B", "B", "B", "B", "B", "B", "B", "Nb", "Nb", "Nb", "Nb", "Nb", "Nb", "Nb", "Nb", "Nb", "As", "As", "As", "As", "As", "Al", "Al", "Al", "Al", "Al", "As", "As", "As", "As", "As", "Al", "Al", "Al", "Al", "Al", "As", "As", "As", "As", "As", "Al", "Al", "Al", "Al", "Al", "As", "As", "As", "As", "As", "Al", "Al", "Al", "Al", "Al", "As", "As", "As", "As", "As", "Al", "Al", "Al", "Al", "Al", "As", "As", "As", "As", "As", "Al", "Al", "Al", "Al", "Al", "As", "As", "As", "As", "As", "Al", "Al", "Al", "Al", "Al", "As", "As", "As", "As", "As", "Al", "Al", "Al", "Al", "Al", "As", "As", "As", "As", "As", "Nb", "Nb", "Nb", "Nb", "Nb", "Nb", "Nb", "Nb", "Nb", "B", "B", "B", "B", "B", "B", "B", "B", "B", "B", "B", "B", "B", "B", "B", "B", "B", "B", "Nb", "Nb", "Nb", "Nb", "Nb", "Nb", "Nb", "Nb", "Nb", "B", "B", "B", "B", "B", "B", "B", "B", "B", "B", "B", "B", "B", "B", "B", "B", "B", "B", "Nb", "Nb", "Nb", "Nb", "Nb", "Nb", "Nb", "Nb", "Nb", "B", "B", "B", "B", "B", "B", "B", "B", "B", "B", "B", "B", "B", "B", "B", "B", "B", "B"], "cartesian_positions_angstrom": [[0.888, 3.136, -16.43], [-8.926, 8.915, -16.428], [-8.034, 12.047, -16.416], [-2.23, 2.229, -16.409], [-5.81, 9.817, -16.41], [-1.356, 5.349, -16.42], [-6.686, 6.697, -16.421], [-4.472, 4.445, -16.406], [-3.571, 7.603, -16.412], [-0.436, 1.806, -14.797], [-7.603, 10.243, -14.795], [-9.358, 10.718, -14.766], [-10.725, 9.358, -14.766], [-0.017, 6.66, -14.773], [-8.025, 5.386, -14.774], [2.224, 4.466, -14.752], [-10.267, 7.583, -14.754], [-0.91, 3.562, -14.758], [-7.128, 8.49, -14.752], [-2.676, 4.015, -14.756], [-5.362, 8.037, -14.751], [-4.899, 6.259, -14.758], [0.457, 4.93, -14.742], [-8.496, 7.121, -14.751], [-3.144, 5.79, -14.763], [-1.795, 7.14, -14.723], [-6.249, 4.906, -14.723], [0.863, 3.109, -13.338], [-8.906, 8.939, -13.336], [-1.353, 5.361, -13.3], [-6.698, 6.684, -13.307], [-8.035, 12.045, -13.285], [-4.408, 4.43, -13.279], [-3.631, 7.614, -13.274], [-2.198, 2.233, -13.257], [-5.833, 9.83, -13.258], [-0.126, 1.81, -11.336], [-7.896, 10.231, -11.338], [-0.058, 6.51, -11.344], [-7.963, 5.519, -11.342], [-4.0, 6.016, -11.273], [-10.031, 10.034, -10.105], [-2.094, 2.038, -9.937], [-5.926, 10.003, -9.94], [-1.985, 6.015, -9.896], [-6.027, 6.023, -9.908], [-9.986, 8.051, -8.598], [1.963, 3.989, -8.597], [-1.974, 4.011, -8.49], [-6.049, 8.027, -8.496], [-2.004, 8.029, -8.484], [4.016, 4.013, -7.192], [0.026, 3.987, -7.083], [-8.048, 8.052, -7.086], [-4.0, 4.014, -7.086], [-4.025, 8.027, -7.089], [0.004, 1.972, -5.692], [-8.033, 6.029, -5.679], [-8.03, 10.068, -5.694], [0.007, 6.011, -5.679], [-4.013, 6.022, -5.67], [-6.021, 10.034, -4.257], [-2.007, 6.021, -4.257], [-6.021, 6.021, -4.257], [-10.034, 10.034, -4.257], [-2.007, 2.007, -4.257], [-10.034, 8.028, -2.838], [-2.007, 8.028, -2.838], [-6.021, 8.028, -2.838], [2.007, 4.014, -2.838], [-2.007, 4.014, -2.838], [-4.014, 8.028, -1.419], [0.0, 4.014, -1.419], [-4.014, 4.014, -1.419], [-8.028, 8.028, -1.419], [4.014, 4.014, -1.419], [-8.028, 6.021, 0.0], [0.0, 6.021, 0.0], [-4.014, 6.021, 0.0], [-8.028, 10.034, 0.0], [0.0, 2.007, 0.0], [-2.007, 6.021, 1.419], [2.007, 2.007, 1.419], [-2.007, 2.007, 1.419], [-6.021, 6.021, 1.419], [-6.021, 10.034, 1.419], [-2.007, 8.028, 2.838], [2.007, 4.014, 2.838], [-2.007, 4.014, 2.838], [-6.021, 8.028, 2.838], [-10.034, 8.028, 2.838], [0.0, 4.014, 4.257], [-8.028, 8.028, 4.257], [4.014, 4.014, 4.257], [-4.014, 4.014, 4.257], [-4.014, 8.028, 4.257], [-0.033, 6.025, 5.699], [-8.026, 10.035, 5.676], [-0.009, 2.014, 5.684], [-3.982, 6.018, 5.7], [-8.019, 6.015, 5.685], [-6.02, 10.025, 7.101], [-5.998, 6.003, 7.098], [2.009, 2.022, 7.096], [-2.031, 2.032, 7.096], [-2.007, 6.023, 7.2], [-10.032, 8.032, 8.5], [-6.021, 8.003, 8.515], [2.003, 4.045, 8.508], [-2.028, 3.971, 8.613], [-6.001, 4.061, 8.611], [-12.045, 8.052, 9.916], [-4.046, 8.12, 9.966], [-8.026, 8.026, 9.932], [0.033, 3.926, 9.965], [-4.016, 4.019, 10.116], [-8.026, 10.056, 11.303], [0.498, 1.946, 11.374], [-8.518, 6.088, 11.373], [-3.816, 6.147, 11.366], [-0.185, 5.9, 11.366], [0.217, 3.818, 13.299], [-4.216, 8.212, 13.295], [-9.615, 9.642, 13.31], [-6.426, 10.411, 13.308], [-2.001, 6.013, 13.319], [-0.657, 0.654, 13.334], [-7.354, 7.35, 13.342], [-5.104, 5.146, 13.373], [-2.906, 2.869, 13.374], [-10.918, 8.237, 14.756], [-9.14, 7.799, 14.756], [-8.252, 10.906, 14.799], [-7.786, 9.148, 14.797], [2.009, 3.343, 14.789], [-6.922, 5.552, 14.787], [-1.089, 2.459, 14.785], [-6.008, 8.686, 14.789], [1.555, 5.105, 14.79], [-5.552, 6.92, 14.792], [-2.446, 7.796, 14.79], [-1.553, 4.231, 14.793], [0.641, 1.99, 14.806], [-4.686, 3.325, 14.801], [-8.654, 6.023, 14.812], [-3.327, 4.688, 14.803], [-3.802, 6.446, 14.833], [-0.197, 5.582, 14.835], [-9.596, 9.578, 16.441], [-6.444, 10.477, 16.448], [-0.668, 0.647, 16.459], [-7.349, 7.364, 16.454], [0.228, 3.789, 16.45], [-4.226, 8.238, 16.453], [-2.0, 6.015, 16.453], [-2.888, 2.894, 16.466], [-5.125, 5.121, 16.466], [-1.092, 2.457, 18.062], [2.025, 3.345, 18.061], [-3.324, 4.689, 18.072], [-0.204, 5.579, 18.072], [-5.554, 6.918, 18.062], [-2.43, 7.813, 18.063], [-7.785, 9.147, 18.053], [-8.671, 6.028, 18.062], [-10.906, 8.258, 18.056], [1.552, 5.107, 18.065], [0.661, 1.99, 18.059], [-4.686, 3.323, 18.07], [-1.568, 4.217, 18.065], [-6.917, 5.559, 18.065], [-3.8, 6.448, 18.07], [-9.144, 7.789, 18.053], [-6.03, 8.678, 18.059], [-8.262, 10.902, 18.056], [-2.899, 2.896, 19.696], [0.228, 3.78, 19.699], [-5.119, 5.118, 19.693], [-1.996, 6.015, 19.707], [-7.354, 7.354, 19.695], [-4.227, 8.246, 19.691], [-9.578, 9.575, 19.69], [-6.46, 10.48, 19.68], [-0.664, 0.66, 19.683], [-1.098, 2.455, 21.324], [2.027, 3.354, 21.326], [-3.326, 4.687, 21.33], [-0.201, 5.578, 21.327], [-5.554, 6.92, 21.322], [-2.433, 7.814, 21.325], [-7.783, 9.148, 21.312], [-8.674, 6.028, 21.322], [-10.906, 8.254, 21.318], [1.556, 5.108, 21.325], [0.658, 1.983, 21.32], [-4.687, 3.329, 21.331], [-1.57, 4.213, 21.329], [-6.92, 5.555, 21.324], [-3.799, 6.446, 21.327], [-9.152, 7.788, 21.317], [-6.025, 8.675, 21.315], [-8.256, 10.908, 21.32]]}}, {"contact_face": "(10-10)", "contact_strains_percent": [2.3, -4.5], "area_angstrom2": 80.6, "formula": "Al40As47B79Nb48", "electron_barrier_eV": 1.01, "hole_barrier_eV": 0.98, "interface_energy_J_per_m2": 1.53, "k_mesh": [4, 4, 1], "largest_force_eV_per_angstrom": 0.083, "relaxation_settled": true, "thickest_mixed_layer_angstrom": 0.0, "contact_atoms": 127, "contact_atoms_over_3.6_angstrom_from_the_semiconductors": 95, "structure_from_the_learned_potential": {"lattice_angstrom": [[4.014, 8.028, 0.0], [-8.028, 4.014, 0.0], [-1.491, -2.498, 39.81]], "species": ["Nb", "Nb", "Nb", "Nb", "Nb", "Nb", "Nb", "Nb", "B", "B", "B", "B", "B", "B", "B", "B", "B", "B", "B", "B", "B", "B", "B", "Nb", "Nb", "Nb", "Nb", "Nb", "Nb", "Nb", "Nb", "As", "As", "As", "As", "As", "As", "Al", "Al", "Al", "Al", "Al", "As", "As", "As", "As", "As", "Al", "Al", "Al", "Al", "Al", "As", "As", "As", "As", "As", "Al", "Al", "Al", "Al", "Al", "As", "As", "As", "As", "As", "Al", "Al", "Al", "Al", "Al", "As", "As", "As", "As", "As", "Al", "Al", "Al", "Al", "Al", "As", "As", "As", "As", "As", "Al", "Al", "Al", "Al", "Al", "As", "As", "As", "As", "As", "Al", "Al", "Al", "Al", "Al", "As", "As", "As", "As", "As", "Al", "Al", "Al", "Al", "Al", "As", "As", "As", "As", "As", "As", "Nb", "Nb", "Nb", "Nb", "Nb", "Nb", "Nb", "Nb", "B", "B", "B", "B", "B", "B", "B", "B", "B", "B", "B", "B", "B", "B", "B", "B", "Nb", "Nb", "Nb", "Nb", "Nb", "Nb", "Nb", "Nb", "B", "B", "B", "B", "B", "B", "B", "B", "B", "B", "B", "B", "B", "B", "B", "B", "Nb", "Nb", "Nb", "Nb", "Nb", "Nb", "Nb", "Nb", "B", "B", "B", "B", "B", "B", "B", "B", "B", "B", "B", "B", "B", "B", "B", "B", "Nb", "Nb", "Nb", "Nb", "Nb", "Nb", "Nb", "Nb", "B", "B", "B", "B", "B", "B", "B", "B", "B", "B", "B", "B", "B", "B", "B", "B"], "cartesian_positions_angstrom": [[-4.517, 7.528, -15.856], [-3.508, 4.512, -15.853], [-2.538, 1.504, -15.853], [2.486, 6.503, -15.852], [-0.507, 5.503, -15.833], [-1.522, 8.539, -15.836], [-6.543, 3.528, -15.828], [0.494, 2.478, -15.822], [-0.578, 0.478, -14.963], [-5.48, 5.533, -14.96], [-2.503, 6.524, -14.95], [0.474, 7.513, -14.947], [-4.532, 2.528, -14.922], [-3.53, 9.53, -14.921], [1.489, 4.478, -14.918], [-1.504, 3.509, -14.913], [-4.001, 6.026, -14.116], [-1.027, 7.041, -14.079], [1.964, 8.014, -14.038], [-5.049, 9.006, -14.023], [-2.997, 3.024, -14.023], [0.002, 3.962, -14.016], [-2.035, 10.078, -14.015], [-1.038, 1.943, -13.212], [-4.085, 11.011, -13.206], [-0.0, 9.061, -13.208], [0.987, 6.023, -13.205], [-5.984, 6.954, -13.2], [-2.017, 5.072, -13.185], [-4.94, 4.043, -13.15], [-3.068, 8.012, -13.146], [-7.144, 4.905, -11.749], [-0.01, 3.967, -11.736], [-0.825, 7.134, -11.64], [-3.992, 6.03, -11.437], [-3.731, 9.56, -11.094], [-4.282, 2.51, -11.089], [2.001, 5.989, -10.355], [-2.007, 2.043, -10.328], [-5.939, 5.908, -9.846], [-2.12, 6.107, -9.793], [-2.003, 10.038, -9.54], [2.007, 8.026, -8.792], [1.947, 4.059, -8.654], [-1.95, 3.955, -8.621], [-6.007, 4.057, -8.279], [-2.023, 7.993, -8.273], [0.008, 4.012, -7.142], [3.892, 8.064, -7.128], [0.121, 7.991, -7.128], [-4.133, 8.042, -7.067], [-3.909, 4.001, -7.055], [0.034, 9.999, -5.686], [-4.014, 6.024, -5.665], [-4.049, 10.068, -5.69], [-0.027, 2.024, -5.689], [0.028, 6.0, -5.69], [2.007, 6.021, -4.257], [-2.007, 2.007, -4.257], [-2.007, 6.021, -4.257], [-2.007, 10.034, -4.257], [-6.021, 6.021, -4.257], [2.007, 8.028, -2.838], [-2.007, 4.014, -2.838], [-2.007, 8.028, -2.838], [-6.021, 4.014, -2.838], [2.007, 4.014, -2.838], [-4.014, 8.028, -1.419], [4.014, 8.028, -1.419], [0.0, 4.014, -1.419], [0.0, 8.028, -1.419], [-4.014, 4.014, -1.419], [-4.014, 10.034, 0.0], [0.0, 2.007, 0.0], [0.0, 6.021, 0.0], [-4.014, 2.007, 0.0], [-4.014, 6.021, 0.0], [-2.007, 6.021, 1.419], [-2.007, 10.034, 1.419], [-6.021, 6.021, 1.419], [2.007, 6.021, 1.419], [-2.007, 2.007, 1.419], [-2.007, 8.028, 2.838], [-6.021, 4.014, 2.838], [2.007, 4.014, 2.838], [2.007, 8.028, 2.838], [-2.007, 4.014, 2.838], [0.0, 4.014, 4.257], [0.0, 8.028, 4.257], [-4.014, 4.014, 4.257], [-4.014, 8.028, 4.257], [0.0, 0.0, 4.257], [0.016, 6.047, 5.692], [-4.052, 1.972, 5.686], [-3.973, 6.055, 5.686], [-4.028, 10.006, 5.692], [0.001, 2.006, 5.667], [-5.999, 6.13, 7.056], [-2.025, 1.897, 7.056], [-2.041, 9.908, 7.136], [2.009, 6.019, 7.137], [-1.971, 6.146, 7.137], [-1.974, 3.995, 8.277], [-6.049, 4.029, 8.274], [1.946, 7.971, 8.629], [-5.955, 8.08, 8.632], [-2.004, 8.027, 8.809], [-4.013, 4.015, 9.559], [-0.085, 3.901, 9.793], [-7.936, 4.131, 9.793], [-4.052, 8.046, 10.365], [0.049, 8.004, 10.364], [-3.526, 2.274, 11.102], [-4.506, 5.751, 11.102], [0.0, 2.007, 11.458], [-1.116, 5.196, 11.634], [-2.895, 10.863, 11.639], [2.006, 6.024, 11.698], [-1.991, 2.967, 13.144], [-6.036, 5.064, 13.146], [3.08, 8.023, 13.188], [0.934, 4.023, 13.188], [-0.016, 7.006, 13.208], [-3.995, 9.054, 13.206], [-3.03, 6.024, 13.21], [-0.981, 10.035, 13.214], [-2.007, 8.029, 14.015], [-4.014, 4.015, 14.028], [1.02, 9.011, 14.034], [-5.034, 7.047, 14.032], [2.007, 6.022, 14.034], [-2.994, 11.053, 14.089], [-1.021, 5.006, 14.089], [-0.001, 2.009, 14.107], [-5.516, 3.527, 14.931], [-2.514, 4.505, 14.93], [-4.511, 10.541, 14.936], [0.495, 5.518, 14.935], [-1.502, 1.499, 14.938], [-6.528, 6.532, 14.938], [-0.5, 8.526, 14.945], [-3.516, 7.532, 14.944], [-3.51, 2.505, 15.84], [-4.519, 5.53, 15.84], [1.513, 7.522, 15.845], [-5.528, 8.54, 15.844], [-1.508, 6.526, 15.866], [-2.508, 9.536, 15.866], [-7.526, 4.519, 15.87], [-0.502, 3.515, 15.869], [-0.5, 8.528, 16.76], [0.501, 5.522, 16.765], [-4.517, 10.537, 16.765], [-3.517, 7.532, 16.759], [-2.517, 4.515, 16.761], [-1.51, 1.503, 16.764], [-6.52, 6.529, 16.763], [-5.513, 3.517, 16.761], [-2.008, 8.031, 17.672], [-1.009, 5.021, 17.67], [2.006, 6.023, 17.67], [-5.019, 7.031, 17.666], [-4.014, 4.017, 17.663], [1.004, 9.03, 17.666], [-0.001, 2.009, 17.674], [-3.007, 11.04, 17.67], [-3.013, 6.028, 18.563], [-2.007, 3.013, 18.564], [1.003, 4.019, 18.564], [-6.018, 5.023, 18.564], [-0.999, 10.038, 18.563], [-0.0, 7.029, 18.562], [3.012, 8.03, 18.565], [-4.013, 9.037, 18.562], [-2.009, 8.032, 19.465], [-1.008, 5.02, 19.464], [2.005, 6.023, 19.464], [-5.019, 7.031, 19.463], [-4.012, 4.018, 19.461], [1.005, 9.03, 19.463], [-0.001, 2.008, 19.466], [-3.008, 11.041, 19.464], [-3.514, 7.535, 20.368], [-2.509, 4.52, 20.363], [0.496, 5.522, 20.363], [-6.522, 6.526, 20.364], [-5.514, 3.517, 20.361], [-0.501, 8.532, 20.364], [-1.504, 1.504, 20.368], [-4.515, 10.539, 20.367], [-4.513, 5.531, 21.259], [-3.506, 2.509, 21.258], [-0.503, 3.511, 21.258], [-7.525, 4.517, 21.262], [-2.508, 9.542, 21.264], [-1.51, 6.532, 21.261], [1.508, 7.527, 21.266], [-5.519, 8.54, 21.266], [-3.518, 7.548, 22.173], [-2.507, 4.518, 22.157], [0.497, 5.521, 22.154], [-6.523, 6.526, 22.156], [-5.514, 3.517, 22.151], [-0.502, 8.534, 22.157], [-1.5, 1.493, 22.175], [-4.517, 10.539, 22.168], [-5.016, 7.039, 23.068], [-4.002, 4.02, 23.049], [-1.007, 5.018, 23.054], [-0.004, 1.995, 23.07], [-3.005, 11.043, 23.06], [-2.015, 8.046, 23.068], [1.015, 9.029, 23.072], [1.996, 6.021, 23.065]]}, "structure_relaxed_in_r2scan": {"lattice_angstrom": [[4.014, 8.028, 0.0], [-8.028, 4.014, 0.0], [-1.492, -2.501, 39.877]], "species": ["Nb", "Nb", "Nb", "Nb", "Nb", "Nb", "Nb", "Nb", "B", "B", "B", "B", "B", "B", "B", "B", "B", "B", "B", "B", "B", "B", "B", "Nb", "Nb", "Nb", "Nb", "Nb", "Nb", "Nb", "Nb", "As", "As", "As", "As", "As", "As", "Al", "Al", "Al", "Al", "Al", "As", "As", "As", "As", "As", "Al", "Al", "Al", "Al", "Al", "As", "As", "As", "As", "As", "Al", "Al", "Al", "Al", "Al", "As", "As", "As", "As", "As", "Al", "Al", "Al", "Al", "Al", "As", "As", "As", "As", "As", "Al", "Al", "Al", "Al", "Al", "As", "As", "As", "As", "As", "Al", "Al", "Al", "Al", "Al", "As", "As", "As", "As", "As", "Al", "Al", "Al", "Al", "Al", "As", "As", "As", "As", "As", "Al", "Al", "Al", "Al", "Al", "As", "As", "As", "As", "As", "As", "Nb", "Nb", "Nb", "Nb", "Nb", "Nb", "Nb", "Nb", "B", "B", "B", "B", "B", "B", "B", "B", "B", "B", "B", "B", "B", "B", "B", "B", "Nb", "Nb", "Nb", "Nb", "Nb", "Nb", "Nb", "Nb", "B", "B", "B", "B", "B", "B", "B", "B", "B", "B", "B", "B", "B", "B", "B", "B", "Nb", "Nb", "Nb", "Nb", "Nb", "Nb", "Nb", "Nb", "B", "B", "B", "B", "B", "B", "B", "B", "B", "B", "B", "B", "B", "B", "B", "B", "Nb", "Nb", "Nb", "Nb", "Nb", "Nb", "Nb", "Nb", "B", "B", "B", "B", "B", "B", "B", "B", "B", "B", "B", "B", "B", "B", "B", "B"], "cartesian_positions_angstrom": [[-4.534, 7.518, -15.886], [-3.517, 4.521, -15.884], [-2.528, 1.512, -15.875], [2.485, 6.504, -15.875], [-0.504, 5.497, -15.874], [-1.528, 8.536, -15.862], [-6.543, 3.516, -15.855], [0.486, 2.495, -15.853], [-0.561, 0.488, -14.956], [-5.507, 5.535, -14.94], [-2.499, 6.518, -14.95], [0.478, 7.508, -14.952], [-4.529, 2.537, -14.925], [-3.534, 9.521, -14.916], [1.488, 4.484, -14.916], [-1.511, 3.515, -14.914], [-3.998, 6.029, -14.123], [-1.025, 7.038, -14.09], [1.957, 8.016, -14.03], [-5.053, 9.003, -14.012], [-2.999, 3.02, -14.019], [0.002, 3.96, -14.01], [-2.034, 10.087, -14.025], [-1.043, 1.939, -13.229], [-4.105, 11.014, -13.232], [-0.005, 9.064, -13.233], [0.992, 6.028, -13.204], [-5.99, 6.962, -13.212], [-2.011, 5.066, -13.183], [-4.927, 4.053, -13.156], [-3.076, 8.011, -13.147], [-7.166, 4.884, -11.747], [-0.014, 3.959, -11.685], [-0.799, 7.148, -11.627], [-4.002, 6.031, -11.45], [-3.791, 9.554, -11.081], [-4.2, 2.505, -11.085], [1.973, 5.983, -10.303], [-1.966, 2.064, -10.259], [-5.951, 5.906, -9.854], [-2.119, 6.095, -9.801], [-1.991, 10.036, -9.595], [2.013, 8.026, -8.763], [1.944, 4.038, -8.632], [-1.948, 3.975, -8.583], [-6.007, 4.046, -8.294], [-2.018, 7.996, -8.292], [0.013, 4.013, -7.116], [3.905, 8.053, -7.119], [0.116, 7.997, -7.121], [-4.122, 8.042, -7.072], [-3.923, 3.999, -7.052], [0.028, 10.001, -5.678], [-4.014, 6.025, -5.665], [-4.044, 10.061, -5.682], [-0.021, 2.018, -5.68], [0.025, 6.008, -5.68], [2.007, 6.021, -4.257], [-2.007, 2.007, -4.257], [-2.007, 6.021, -4.257], [-2.007, 10.034, -4.257], [-6.021, 6.021, -4.257], [2.007, 8.028, -2.838], [-2.007, 4.014, -2.838], [-2.007, 8.028, -2.838], [-6.021, 4.014, -2.838], [2.007, 4.014, -2.838], [-4.014, 8.028, -1.419], [4.014, 8.028, -1.419], [0.0, 4.014, -1.419], [0.0, 8.028, -1.419], [-4.014, 4.014, -1.419], [-4.014, 10.034, 0.0], [0.0, 2.007, 0.0], [0.0, 6.021, 0.0], [-4.014, 2.007, 0.0], [-4.014, 6.021, 0.0], [-2.007, 6.021, 1.419], [-2.007, 10.034, 1.419], [-6.021, 6.021, 1.419], [2.007, 6.021, 1.419], [-2.007, 2.007, 1.419], [-2.007, 8.028, 2.838], [-6.021, 4.014, 2.838], [2.007, 4.014, 2.838], [2.007, 8.028, 2.838], [-2.007, 4.014, 2.838], [0.0, 4.014, 4.257], [0.0, 8.028, 4.257], [-4.014, 4.014, 4.257], [-4.014, 8.028, 4.257], [0.0, 0.0, 4.257], [0.007, 6.042, 5.676], [-4.049, 1.98, 5.676], [-3.977, 6.047, 5.675], [-4.021, 10.011, 5.674], [0.002, 2.007, 5.66], [-5.999, 6.113, 7.05], [-2.024, 1.915, 7.046], [-2.035, 9.925, 7.12], [2.008, 6.015, 7.095], [-1.979, 6.126, 7.122], [-1.979, 3.995, 8.297], [-6.046, 4.028, 8.293], [1.973, 7.966, 8.57], [-5.975, 8.084, 8.582], [-2.008, 8.025, 8.756], [-4.014, 4.003, 9.615], [-0.072, 3.908, 9.799], [-7.95, 4.124, 9.798], [-4.066, 8.066, 10.269], [0.063, 7.976, 10.241], [-3.539, 2.18, 11.082], [-4.494, 5.825, 11.076], [-0.001, 2.009, 11.443], [-1.137, 5.235, 11.617], [-2.876, 10.833, 11.621], [2.004, 6.028, 11.659], [-1.981, 2.956, 13.141], [-6.043, 5.08, 13.141], [3.07, 8.036, 13.173], [0.948, 4.015, 13.175], [-0.034, 7.018, 13.196], [-3.981, 9.044, 13.192], [-3.03, 6.036, 13.226], [-0.986, 10.029, 13.232], [-2.007, 8.033, 13.989], [-4.013, 4.017, 14.001], [1.021, 9.007, 14.011], [-5.034, 7.056, 14.01], [2.007, 6.027, 14.0], [-3.0, 11.064, 14.071], [-1.016, 4.999, 14.071], [0.0, 2.011, 14.108], [-5.52, 3.526, 14.912], [-2.507, 4.512, 14.91], [-4.518, 10.534, 14.905], [0.504, 5.526, 14.905], [-1.502, 1.498, 14.927], [-6.526, 6.538, 14.927], [-0.494, 8.526, 14.93], [-3.518, 7.54, 14.93], [-3.505, 2.51, 15.835], [-4.521, 5.527, 15.834], [1.513, 7.518, 15.852], [-5.525, 8.546, 15.853], [-1.5, 6.527, 15.871], [-2.514, 9.537, 15.871], [-7.532, 4.512, 15.877], [-0.496, 3.523, 15.876], [-0.499, 8.533, 16.754], [0.502, 5.527, 16.752], [-4.517, 10.537, 16.753], [-3.513, 7.53, 16.756], [-2.515, 4.519, 16.752], [-1.511, 1.509, 16.762], [-6.517, 6.526, 16.759], [-5.51, 3.518, 16.753], [-2.006, 8.032, 17.667], [-1.01, 5.026, 17.668], [2.007, 6.026, 17.671], [-5.02, 7.032, 17.662], [-4.012, 4.021, 17.658], [1.003, 9.032, 17.661], [-0.001, 2.011, 17.672], [-3.007, 11.037, 17.663], [-3.013, 6.024, 18.582], [-2.007, 3.022, 18.58], [0.987, 4.017, 18.568], [-6.026, 5.015, 18.585], [-1.0, 10.041, 18.582], [-0.005, 7.022, 18.569], [3.021, 8.03, 18.568], [-4.006, 9.038, 18.573], [-2.008, 8.037, 19.472], [-1.007, 5.02, 19.477], [2.002, 6.022, 19.478], [-5.019, 7.034, 19.474], [-4.012, 4.019, 19.469], [1.004, 9.027, 19.477], [0.001, 2.008, 19.476], [-3.006, 11.043, 19.471], [-3.516, 7.538, 20.397], [-2.51, 4.522, 20.402], [0.496, 5.522, 20.396], [-6.522, 6.528, 20.397], [-5.515, 3.516, 20.391], [-0.501, 8.531, 20.394], [-1.502, 1.502, 20.399], [-4.519, 10.541, 20.406], [-4.515, 5.534, 21.292], [-3.505, 2.503, 21.296], [-0.502, 3.511, 21.292], [-7.522, 4.52, 21.277], [-2.508, 9.543, 21.28], [-1.518, 6.527, 21.293], [1.499, 7.525, 21.286], [-5.526, 8.536, 21.286], [-3.522, 7.56, 22.225], [-2.507, 4.517, 22.207], [0.496, 5.521, 22.201], [-6.526, 6.524, 22.202], [-5.515, 3.518, 22.196], [-0.503, 8.535, 22.201], [-1.498, 1.486, 22.218], [-4.517, 10.545, 22.212], [-5.029, 7.038, 23.121], [-4.004, 4.024, 23.104], [-1.002, 5.024, 23.108], [-0.003, 1.992, 23.12], [-3.016, 11.04, 23.127], [-2.009, 8.05, 23.119], [1.01, 9.027, 23.118], [1.998, 6.022, 23.128]]}}, {"contact_face": "(0001)", "contact_strains_percent": [1.7, -5.0], "area_angstrom2": 96.7, "formula": "Al48As55B96Nb59", "electron_barrier_eV": 0.87, "hole_barrier_eV": 1.13, "interface_energy_J_per_m2": 1.74, "rough_electron_barriers_at_the_semiconductors_upper_and_lower_faces_from_the_field_in_its_middle_eV": [1.02, 0.72], "k_mesh": [4, 4, 1], "largest_force_eV_per_angstrom": 0.087, "relaxation_settled": true, "thickest_mixed_layer_angstrom": 0.0, "contact_atoms": 155, "contact_atoms_over_3.6_angstrom_from_the_semiconductors": 125, "structure_from_the_learned_potential": {"lattice_angstrom": [[4.014, 8.028, 0.0], [-8.028, 8.028, 0.0], [6.016, -0.004, 39.959]], "species": ["B", "B", "B", "B", "B", "B", "B", "B", "B", "B", "B", "B", "B", "B", "B", "B", "B", "B", "B", "B", "B", "B", "B", "B", "Nb", "Nb", "Nb", "Nb", "Nb", "Nb", "Nb", "Nb", "Nb", "Nb", "Nb", "As", "As", "As", "As", "As", "As", "Al", "Al", "Al", "Al", "Al", "Al", "As", "As", "As", "As", "As", "As", "Al", "Al", "Al", "Al", "Al", "Al", "As", "As", "As", "As", "As", "As", "Al", "Al", "Al", "Al", "Al", "Al", "As", "As", "As", "As", "As", "As", "Al", "Al", "Al", "Al", "Al", "Al", "As", "As", "As", "As", "As", "As", "Al", "Al", "Al", "Al", "Al", "Al", "As", "As", "As", "As", "As", "As", "Al", "Al", "Al", "Al", "Al", "Al", "As", "As", "As", "As", "As", "As", "Al", "Al", "Al", "Al", "Al", "Al", "As", "As", "As", "As", "As", "As", "Al", "Al", "Al", "Al", "Al", "Al", "As", "As", "As", "As", "As", "As", "As", "Nb", "Nb", "Nb", "Nb", "Nb", "Nb", "Nb", "Nb", "Nb", "Nb", "Nb", "Nb", "B", "B", "B", "B", "B", "B", "B", "B", "B", "B", "B", "B", "B", "B", "B", "B", "B", "B", "B", "B", "B", "B", "B", "B", "Nb", "Nb", "Nb", "Nb", "Nb", "Nb", "Nb", "Nb", "Nb", "Nb", "Nb", "Nb", "B", "B", "B", "B", "B", "B", "B", "B", "B", "B", "B", "B", "B", "B", "B", "B", "B", "B", "B", "B", "B", "B", "B", "B", "Nb", "Nb", "Nb", "Nb", "Nb", "Nb", "Nb", "Nb", "Nb", "Nb", "Nb", "Nb", "B", "B", "B", "B", "B", "B", "B", "B", "B", "B", "B", "B", "B", "B", "B", "B", "B", "B", "B", "B", "B", "B", "B", "B", "Nb", "Nb", "Nb", "Nb", "Nb", "Nb", "Nb", "Nb", "Nb", "Nb", "Nb", "Nb"], "cartesian_positions_angstrom": [[-1.795, 12.459, -14.879], [1.79, 3.602, -14.879], [-4.783, 12.507, -14.847], [-3.25, 11.582, -14.848], [-6.131, 9.808, -14.85], [-5.914, 6.252, -14.85], [-3.148, 9.804, -14.831], [-1.101, 1.796, -14.822], [-4.886, 14.283, -14.829], [-2.918, 6.238, -14.821], [0.227, 4.485, -14.816], [-0.231, 11.576, -14.816], [-2.802, 4.452, -14.813], [-1.217, 3.581, -14.813], [-0.118, 9.817, -14.793], [0.113, 6.244, -14.792], [-4.486, 7.138, -14.799], [-7.559, 8.924, -14.803], [-1.464, 7.137, -14.777], [1.46, 8.923, -14.778], [-1.583, 8.918, -14.778], [1.578, 7.142, -14.776], [-3.395, 15.195, -14.77], [-4.637, 8.893, -14.766], [0.402, 2.717, -13.296], [-4.419, 5.316, -13.295], [-4.734, 10.726, -13.299], [-3.294, 13.36, -13.298], [-2.643, 2.666, -13.22], [-1.373, 5.364, -13.219], [-3.081, 8.034, -13.218], [3.08, 8.029, -13.22], [-1.696, 10.701, -13.205], [-0.001, 8.031, -13.198], [1.695, 5.358, -13.202], [-4.396, 14.346, -11.284], [-3.629, 9.756, -11.283], [-3.469, 6.34, -11.257], [-0.544, 1.707, -11.254], [0.09, 6.238, -11.221], [-0.094, 9.834, -11.22], [-1.934, 13.946, -10.48], [-6.093, 10.131, -10.477], [1.759, 10.01, -9.648], [1.919, 6.017, -9.653], [-1.762, 6.042, -9.649], [-1.918, 10.033, -9.645], [-6.018, 8.027, -8.939], [-1.994, 12.205, -8.622], [-6.038, 11.876, -8.622], [-2.009, 4.012, -8.368], [1.942, 8.017, -8.293], [-1.942, 8.034, -8.29], [-7.898, 7.996, -7.221], [-4.143, 8.057, -7.218], [-4.016, 12.041, -7.173], [0.063, 3.913, -7.065], [-0.068, 12.143, -7.064], [0.001, 8.027, -6.86], [0.03, 1.918, -5.688], [0.009, 5.933, -5.64], [-0.008, 10.121, -5.64], [-4.044, 6.107, -5.688], [-4.027, 10.039, -5.737], [-4.002, 14.044, -5.737], [-2.007, 14.048, -4.257], [-6.021, 10.034, -4.257], [2.007, 6.021, -4.257], [-2.007, 2.007, -4.257], [-2.007, 6.021, -4.257], [-2.007, 10.034, -4.257], [-6.021, 8.028, -2.838], [2.007, 4.014, -2.838], [2.007, 8.028, -2.838], [-2.007, 4.014, -2.838], [-2.007, 8.028, -2.838], [-2.007, 12.041, -2.838], [-4.014, 4.014, -1.419], [-4.014, 8.028, -1.419], [-4.014, 12.041, -1.419], [0.0, 0.0, -1.419], [0.0, 4.014, -1.419], [0.0, 8.028, -1.419], [-4.014, 6.021, 0.0], [-4.014, 10.034, 0.0], [-4.014, 14.048, 0.0], [0.0, 2.007, 0.0], [0.0, 6.021, 0.0], [0.0, 10.034, 0.0], [2.007, 10.034, 1.419], [-2.007, 6.021, 1.419], [-2.007, 10.034, 1.419], [-6.021, 6.021, 1.419], [-6.021, 10.034, 1.419], [2.007, 6.021, 1.419], [-2.007, 4.014, 2.838], [-2.007, 8.028, 2.838], [-2.007, 12.041, 2.838], [-6.021, 8.028, 2.838], [2.007, 4.014, 2.838], [2.007, 8.028, 2.838], [0.0, 0.0, 4.257], [0.0, 4.014, 4.257], [0.0, 8.028, 4.257], [-4.014, 4.014, 4.257], [-4.014, 8.028, 4.257], [-4.014, 12.041, 4.257], [0.019, 2.003, 5.667], [0.011, 6.0, 5.676], [-0.002, 10.044, 5.655], [-4.031, 6.03, 5.686], [-4.031, 10.047, 5.702], [-4.04, 14.037, 5.721], [-2.003, 2.096, 7.052], [-2.001, 5.917, 7.08], [-1.996, 10.088, 7.072], [-6.033, 6.076, 7.114], [-6.038, 10.027, 7.132], [1.971, 5.951, 7.159], [-2.035, 8.019, 8.393], [1.921, 8.053, 8.401], [-1.652, 3.981, 8.517], [-6.089, 8.074, 8.618], [-1.848, 12.107, 8.542], [-5.936, 11.951, 8.672], [-3.69, 3.989, 9.733], [-0.058, 8.091, 9.804], [-3.939, 7.967, 9.909], [3.788, 8.084, 9.926], [-3.83, 12.048, 9.95], [1.056, 3.841, 10.949], [-0.038, 6.121, 11.253], [-0.178, 10.083, 11.258], [-3.114, 5.973, 11.264], [-0.853, 2.007, 11.284], [-4.692, 14.049, 11.27], [-3.572, 9.947, 11.319], [-5.768, 6.363, 11.468], [-0.003, 8.028, 13.218], [-1.712, 10.655, 13.29], [3.091, 8.035, 13.253], [1.672, 5.36, 13.258], [1.375, 10.662, 13.278], [-3.077, 8.019, 13.278], [-3.326, 13.375, 13.379], [-1.382, 5.37, 13.312], [-4.753, 10.72, 13.408], [-6.016, 8.042, 13.413], [0.39, 2.691, 13.411], [-4.379, 5.325, 13.429], [1.446, 8.91, 14.845], [1.562, 7.148, 14.844], [-1.577, 8.904, 14.855], [-1.455, 7.14, 14.853], [-0.118, 9.798, 14.869], [0.105, 6.255, 14.873], [3.107, 6.252, 14.902], [-0.227, 11.556, 14.906], [-3.134, 9.806, 14.918], [-3.465, 15.166, 14.926], [-4.58, 8.926, 14.939], [-3.254, 11.583, 14.938], [-1.122, 1.784, 14.912], [0.431, 0.899, 14.929], [-1.226, 3.572, 14.914], [-2.789, 4.43, 14.917], [-4.805, 12.508, 14.944], [-4.459, 7.13, 14.932], [0.212, 4.489, 14.918], [-1.795, 12.447, 14.951], [-5.921, 6.236, 14.957], [-2.9, 6.234, 14.921], [-6.146, 9.831, 14.986], [1.771, 3.61, 14.977], [-4.686, 10.708, 16.614], [-3.007, 8.023, 16.585], [-1.341, 5.359, 16.58], [0.316, 2.686, 16.608], [-6.029, 8.026, 16.611], [-4.349, 5.338, 16.601], [1.329, 10.69, 16.576], [2.992, 8.029, 16.581], [-3.357, 13.382, 16.613], [-1.674, 10.682, 16.582], [-0.005, 8.027, 16.555], [1.66, 5.376, 16.601], [-3.12, 9.809, 18.316], [-1.448, 7.139, 18.308], [0.214, 4.468, 18.319], [-6.139, 9.814, 18.321], [-4.458, 7.134, 18.313], [-2.789, 4.458, 18.312], [-1.126, 1.784, 18.316], [-3.464, 15.167, 18.317], [-1.784, 12.483, 18.316], [-0.114, 9.807, 18.31], [1.552, 7.145, 18.313], [-4.801, 12.492, 18.324], [-3.241, 11.589, 18.322], [-1.567, 8.911, 18.311], [0.097, 6.248, 18.313], [1.769, 3.57, 18.32], [-4.579, 8.914, 18.317], [-2.905, 6.24, 18.315], [-1.243, 3.566, 18.314], [0.428, 0.89, 18.314], [-5.918, 6.238, 18.32], [-0.232, 11.585, 18.315], [1.432, 8.914, 18.309], [3.106, 6.247, 18.319], [-4.689, 10.702, 20.024], [-3.018, 8.028, 20.028], [-1.346, 5.353, 20.031], [0.327, 2.674, 20.026], [-6.028, 8.027, 20.022], [-4.356, 5.353, 20.026], [1.33, 10.702, 20.03], [3.003, 8.027, 20.031], [-3.352, 13.381, 20.022], [-1.68, 10.702, 20.029], [-0.007, 8.028, 20.045], [1.665, 5.354, 20.027], [-3.13, 9.814, 21.746], [-1.46, 7.137, 21.742], [0.223, 4.456, 21.74], [-6.132, 9.806, 21.75], [-4.467, 7.143, 21.749], [-2.793, 4.462, 21.738], [-1.114, 1.78, 21.741], [-3.457, 15.165, 21.755], [-1.791, 12.494, 21.743], [-0.118, 9.816, 21.739], [1.564, 7.133, 21.747], [-4.794, 12.486, 21.747], [-3.248, 11.594, 21.747], [-1.579, 8.919, 21.746], [0.103, 6.236, 21.74], [1.777, 3.558, 21.743], [-4.585, 8.914, 21.754], [-2.915, 6.245, 21.741], [-1.235, 3.563, 21.738], [0.439, 0.881, 21.749], [-5.924, 6.246, 21.751], [-0.237, 11.597, 21.74], [1.445, 8.916, 21.742], [3.115, 6.238, 21.747], [-4.689, 10.699, 23.485], [-3.011, 8.03, 23.48], [-1.345, 5.357, 23.45], [0.328, 2.659, 23.462], [-6.027, 8.027, 23.508], [-4.355, 5.367, 23.462], [1.331, 10.698, 23.451], [2.998, 8.025, 23.48], [-3.352, 13.383, 23.487], [-1.68, 10.71, 23.462], [-0.006, 8.027, 23.419], [1.666, 5.344, 23.464]]}, "structure_relaxed_in_r2scan": {"lattice_angstrom": [[4.014, 8.028, 0.0], [-8.028, 8.028, 0.0], [6.015, 0.001, 39.893]], "species": ["B", "B", "B", "B", "B", "B", "B", "B", "B", "B", "B", "B", "B", "B", "B", "B", "B", "B", "B", "B", "B", "B", "B", "B", "Nb", "Nb", "Nb", "Nb", "Nb", "Nb", "Nb", "Nb", "Nb", "Nb", "Nb", "As", "As", "As", "As", "As", "As", "Al", "Al", "Al", "Al", "Al", "Al", "As", "As", "As", "As", "As", "As", "Al", "Al", "Al", "Al", "Al", "Al", "As", "As", "As", "As", "As", "As", "Al", "Al", "Al", "Al", "Al", "Al", "As", "As", "As", "As", "As", "As", "Al", "Al", "Al", "Al", "Al", "Al", "As", "As", "As", "As", "As", "As", "Al", "Al", "Al", "Al", "Al", "Al", "As", "As", "As", "As", "As", "As", "Al", "Al", "Al", "Al", "Al", "Al", "As", "As", "As", "As", "As", "As", "Al", "Al", "Al", "Al", "Al", "Al", "As", "As", "As", "As", "As", "As", "Al", "Al", "Al", "Al", "Al", "Al", "As", "As", "As", "As", "As", "As", "As", "Nb", "Nb", "Nb", "Nb", "Nb", "Nb", "Nb", "Nb", "Nb", "Nb", "Nb", "Nb", "B", "B", "B", "B", "B", "B", "B", "B", "B", "B", "B", "B", "B", "B", "B", "B", "B", "B", "B", "B", "B", "B", "B", "B", "Nb", "Nb", "Nb", "Nb", "Nb", "Nb", "Nb", "Nb", "Nb", "Nb", "Nb", "Nb", "B", "B", "B", "B", "B", "B", "B", "B", "B", "B", "B", "B", "B", "B", "B", "B", "B", "B", "B", "B", "B", "B", "B", "B", "Nb", "Nb", "Nb", "Nb", "Nb", "Nb", "Nb", "Nb", "Nb", "Nb", "Nb", "Nb", "B", "B", "B", "B", "B", "B", "B", "B", "B", "B", "B", "B", "B", "B", "B", "B", "B", "B", "B", "B", "B", "B", "B", "B", "Nb", "Nb", "Nb", "Nb", "Nb", "Nb", "Nb", "Nb", "Nb", "Nb", "Nb", "Nb"], "cartesian_positions_angstrom": [[-1.794, 12.456, -14.856], [1.789, 3.603, -14.855], [-4.79, 12.508, -14.817], [-3.242, 11.577, -14.817], [-6.132, 9.802, -14.829], [-5.916, 6.256, -14.828], [-3.142, 9.808, -14.831], [-1.107, 1.799, -14.834], [-4.892, 14.279, -14.832], [-2.91, 6.232, -14.832], [0.226, 4.487, -14.797], [-0.23, 11.572, -14.796], [-2.8, 4.452, -14.788], [-1.218, 3.581, -14.791], [-0.114, 9.812, -14.796], [0.11, 6.247, -14.797], [-4.489, 7.138, -14.785], [-7.558, 8.922, -14.788], [-1.458, 7.133, -14.764], [1.455, 8.926, -14.765], [-1.568, 8.916, -14.773], [1.564, 7.142, -14.776], [-3.409, 15.187, -14.762], [-4.624, 8.898, -14.759], [0.403, 2.688, -13.284], [-4.422, 5.342, -13.284], [-4.748, 10.699, -13.283], [-3.285, 13.385, -13.288], [-2.639, 2.643, -13.197], [-1.376, 5.387, -13.196], [-3.095, 8.032, -13.246], [3.094, 8.023, -13.244], [-1.678, 10.661, -13.188], [-0.0, 8.03, -13.159], [1.673, 5.399, -13.184], [-4.448, 14.329, -11.289], [-3.58, 9.75, -11.29], [-3.372, 6.299, -11.271], [-0.645, 1.728, -11.27], [0.108, 6.218, -11.203], [-0.111, 9.842, -11.206], [-1.918, 13.89, -10.599], [-6.113, 10.199, -10.601], [1.72, 10.017, -9.613], [1.912, 6.01, -9.611], [-1.723, 6.039, -9.613], [-1.914, 10.045, -9.611], [-6.022, 8.03, -9.0], [-1.994, 12.23, -8.616], [-6.035, 11.854, -8.615], [-2.007, 4.014, -8.337], [1.944, 8.021, -8.269], [-1.944, 8.034, -8.269], [-7.873, 7.998, -7.24], [-4.169, 8.058, -7.24], [-4.014, 12.042, -7.171], [0.076, 3.909, -7.057], [-0.078, 12.147, -7.058], [-0.0, 8.028, -6.841], [0.031, 1.911, -5.682], [0.008, 5.928, -5.628], [-0.009, 10.127, -5.629], [-4.045, 6.117, -5.682], [-4.026, 10.034, -5.733], [-4.002, 14.049, -5.733], [-2.007, 14.048, -4.257], [-6.021, 10.034, -4.257], [2.007, 6.021, -4.257], [-2.007, 2.007, -4.257], [-2.007, 6.021, -4.257], [-2.007, 10.034, -4.257], [-6.021, 8.028, -2.838], [2.007, 4.014, -2.838], [2.007, 8.028, -2.838], [-2.007, 4.014, -2.838], [-2.007, 8.028, -2.838], [-2.007, 12.041, -2.838], [-4.014, 4.014, -1.419], [-4.014, 8.028, -1.419], [-4.014, 12.041, -1.419], [0.0, 0.0, -1.419], [0.0, 4.014, -1.419], [0.0, 8.028, -1.419], [-4.014, 6.021, 0.0], [-4.014, 10.034, 0.0], [-4.014, 14.048, 0.0], [0.0, 2.007, 0.0], [0.0, 6.021, 0.0], [0.0, 10.034, 0.0], [2.007, 10.034, 1.419], [-2.007, 6.021, 1.419], [-2.007, 10.034, 1.419], [-6.021, 6.021, 1.419], [-6.021, 10.034, 1.419], [2.007, 6.021, 1.419], [-2.007, 4.014, 2.838], [-2.007, 8.028, 2.838], [-2.007, 12.041, 2.838], [-6.021, 8.028, 2.838], [2.007, 4.014, 2.838], [2.007, 8.028, 2.838], [0.0, 0.0, 4.257], [0.0, 4.014, 4.257], [0.0, 8.028, 4.257], [-4.014, 4.014, 4.257], [-4.014, 8.028, 4.257], [-4.014, 12.041, 4.257], [0.011, 1.998, 5.654], [0.003, 6.005, 5.671], [-0.005, 10.038, 5.654], [-4.026, 6.035, 5.671], [-4.034, 10.045, 5.694], [-4.043, 14.039, 5.714], [-2.003, 2.075, 7.056], [-2.009, 5.918, 7.088], [-2.0, 10.067, 7.078], [-6.025, 6.098, 7.103], [-6.049, 10.009, 7.125], [1.964, 5.95, 7.158], [-2.058, 8.009, 8.424], [1.939, 8.036, 8.419], [-1.649, 3.97, 8.501], [-6.075, 8.074, 8.628], [-1.834, 12.12, 8.502], [-5.966, 11.936, 8.648], [-3.695, 3.974, 9.71], [-0.057, 8.07, 9.819], [-3.956, 7.945, 9.992], [3.812, 8.044, 9.968], [-3.836, 12.014, 9.852], [1.126, 3.767, 10.977], [0.006, 6.109, 11.274], [-0.172, 10.089, 11.247], [-3.062, 5.886, 11.257], [-0.848, 1.982, 11.29], [-4.647, 13.951, 11.258], [-3.538, 10.014, 11.299], [-5.757, 6.405, 11.478], [-0.003, 8.032, 13.238], [-1.689, 10.654, 13.302], [3.082, 8.014, 13.252], [1.676, 5.382, 13.25], [1.369, 10.654, 13.297], [-3.09, 8.028, 13.244], [-3.312, 13.395, 13.431], [-1.381, 5.385, 13.337], [-4.728, 10.714, 13.421], [-6.018, 8.053, 13.447], [0.361, 2.682, 13.432], [-4.371, 5.348, 13.463], [1.443, 8.914, 14.874], [1.558, 7.154, 14.876], [-1.572, 8.908, 14.874], [-1.453, 7.147, 14.878], [-0.118, 9.804, 14.91], [0.107, 6.258, 14.911], [3.105, 6.249, 14.938], [-0.225, 11.562, 14.929], [-3.122, 9.808, 14.94], [-3.474, 15.173, 14.959], [-4.568, 8.933, 14.965], [-3.239, 11.582, 14.96], [-1.128, 1.781, 14.945], [0.423, 0.906, 14.951], [-1.224, 3.572, 14.924], [-2.792, 4.44, 14.936], [-4.804, 12.503, 14.96], [-4.448, 7.142, 14.954], [0.218, 4.487, 14.928], [-1.787, 12.454, 14.976], [-5.909, 6.247, 15.002], [-2.892, 6.241, 14.957], [-6.149, 9.844, 15.001], [1.772, 3.609, 14.981], [-4.685, 10.707, 16.672], [-3.003, 8.023, 16.636], [-1.333, 5.351, 16.636], [0.316, 2.692, 16.661], [-6.028, 8.034, 16.636], [-4.343, 5.345, 16.654], [1.324, 10.702, 16.64], [2.989, 8.036, 16.629], [-3.351, 13.387, 16.656], [-1.677, 10.688, 16.656], [-0.009, 8.033, 16.594], [1.663, 5.372, 16.66], [-3.124, 9.811, 18.32], [-1.444, 7.139, 18.31], [0.216, 4.469, 18.321], [-6.139, 9.815, 18.335], [-4.461, 7.136, 18.315], [-2.789, 4.462, 18.318], [-1.124, 1.788, 18.324], [-3.458, 15.168, 18.326], [-1.786, 12.491, 18.323], [-0.113, 9.808, 18.318], [1.555, 7.144, 18.315], [-4.797, 12.494, 18.328], [-3.241, 11.597, 18.325], [-1.568, 8.918, 18.32], [0.101, 6.253, 18.314], [1.773, 3.574, 18.321], [-4.584, 8.922, 18.328], [-2.904, 6.246, 18.327], [-1.24, 3.571, 18.312], [0.431, 0.897, 18.316], [-5.916, 6.247, 18.335], [-0.232, 11.595, 18.314], [1.429, 8.922, 18.311], [3.109, 6.253, 18.322], [-4.698, 10.705, 20.022], [-3.02, 8.031, 20.001], [-1.342, 5.355, 19.992], [0.323, 2.675, 20.017], [-6.031, 8.032, 20.023], [-4.354, 5.357, 20.018], [1.327, 10.708, 19.997], [3.005, 8.028, 20.004], [-3.342, 13.383, 20.02], [-1.686, 10.711, 20.004], [-0.009, 8.031, 20.039], [1.668, 5.356, 20.003], [-3.13, 9.818, 21.702], [-1.454, 7.138, 21.713], [0.221, 4.459, 21.708], [-6.139, 9.814, 21.71], [-4.459, 7.148, 21.71], [-2.788, 4.464, 21.708], [-1.119, 1.781, 21.703], [-3.461, 15.169, 21.721], [-1.79, 12.495, 21.704], [-0.117, 9.818, 21.694], [1.565, 7.133, 21.712], [-4.797, 12.492, 21.713], [-3.246, 11.597, 21.711], [-1.58, 8.928, 21.713], [0.102, 6.242, 21.698], [1.774, 3.569, 21.705], [-4.582, 8.923, 21.721], [-2.908, 6.253, 21.702], [-1.24, 3.57, 21.708], [0.43, 0.888, 21.71], [-5.919, 6.252, 21.712], [-0.235, 11.601, 21.702], [1.44, 8.922, 21.709], [3.115, 6.244, 21.703], [-4.694, 10.708, 23.38], [-3.019, 8.039, 23.416], [-1.345, 5.36, 23.371], [0.324, 2.664, 23.354], [-6.027, 8.032, 23.43], [-4.35, 5.368, 23.346], [1.326, 10.703, 23.369], [2.999, 8.025, 23.418], [-3.35, 13.382, 23.377], [-1.689, 10.727, 23.375], [-0.003, 8.03, 23.39], [1.674, 5.34, 23.377]]}}], "notes_on_the_results": {"notes": ["in cells 1, 2 and 3 the two interfaces together are rich in the semiconductor's anions, as the search could choose among a face's endings and add atoms; a real contact with fewer to draw on could have another barrier", "the search could add or remove atoms at the chemical potentials given, as if from a reservoir, and the interface energy includes what that gained; had the two crystals been their only source, with pure elements left over, the same cells would give 2.85 J/m², or less if those elements reacted in turn"]}, "run_times": ["structure search with the learned potential PET-MAD, 7 runs (148 to 264 atoms): 619 to 1,539 s each on 16 vCPUs (AMD EPYC, Intel Xeon).", "r²SCAN relaxation in our DFT code, 3 runs (202 to 258 atoms): 229 to 594 s each on 16 vCPUs (AMD EPYC, Intel Xeon).", "r²SCAN single point in our DFT code (202 atoms): 1,134 s on 16 vCPUs (Intel Xeon).", "r²SCAN single point in our DFT code, 2 runs (214 to 258 atoms): 151 to 273 s each on 60 vCPUs (AMD EPYC, Intel Xeon)."]}